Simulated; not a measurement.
{"formula": "SrBiO2F", "space_group": "P2_1/m", "property": "band gap", "method": {"name": "HSE06, without phonons or spin–orbit coupling, but for the values that name the coupling", "program": "dft", "known_error": "In our tests on 150 semiconductors to which it gave 1 to 4 eV, HSE06 missed the measured gap by 0.3 eV on average, and was up to about 1 eV too narrow in ionic ones."}, "notes": ["HSE06's band edges were sought on its k-mesh, at points where the ground state's bands lie at or near their edges, and where its own levels pointed to a narrower gap. So a place that symmetry doesn't fix is usually taken from those bands, and is only rough.", "The change that spin–orbit coupling makes to the gap is from HSE06 made self-consistent with it.", "In our tests on 16 gaps under 4 eV, HSE06 with the coupling was 0.2 eV narrower than measured on average, and it can be 1 eV narrower in an ionic crystal.", "Coordinates of k are in the reciprocal axes of the conventional cell."], "values": {"band_gap_eV": 3.76, "gap_type": "indirect", "valence_top_at": "zone-boundary point k = (0, 0, 0.5)", "conduction_bottom_at": "near k = (0.49, 0.4, −0.52)", "least_direct_gap_eV": 4.26, "least_direct_gap_at": "near k = (0.18, 0, −0.55)", "band_gap_with_spin_orbit_eV": 3.62, "least_direct_gap_with_spin_orbit_eV": 4.16}, "structure": {"cell": {"a": 6.468, "b": 4.128, "c": 8.059, "beta": 118.51}, "sites": [["Sr", "2e", 0.2168, 0.25, 0.4605], ["Bi", "2e", 0.203, 0.25, 0.9613], ["O", "2e", 0.0338, 0.25, 0.672], ["O", "2e", 0.9486, 0.25, 0.0691], ["F", "2e", 0.5304, 0.25, 0.3745]], "relaxed_in": "r²SCAN", "starting_structure": "a calculated one from the Open Quantum Materials Database"}, "ground_state": {"method": "r²SCAN", "program": "dft", "energy_above_hull_meV_per_atom": 43, "band_gap_eV": 3.16, "band_gap_with_spin_orbit_eV": 3.01, "magnetic_order": "none"}, "run_times": {"this_property": ["HSE06 single point with band energies, 2 runs (10 atoms): 12 s (24 k-points, bands at 3 k-points) and 22 s (45 k-points, bands at 9 k-points) on 16 vCPUs (AMD EPYC).", "HSE06+SOC single point with band energies (10 atoms, 24 k-points, bands at 3 k-points): 62 s on 16 vCPUs (AMD EPYC).", "Together these used 26 vCPU-minutes."]}}